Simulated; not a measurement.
{"formula": "Rh3CuIn4", "space_group": "I4/mmm", "property": "plasma frequency and Fermi velocity", "method": {"name": "r²SCAN", "program": "The DFT code and BoltzTraP2 26.3.1", "known_error": "In our tests on 28 metals, its plasma frequencies missed the measured ones by 13% in the median and were mostly too high, most of all in the magnets Fe and FeSn, at 1.7 and 2.6 times the measured."}, "notes": ["BoltzTraP2 interpolated the bands from 387 irreducible k-points. The sums over the Fermi surface are at 300 K, without spin–orbit coupling. The plasma frequency is Drude's, unscreened. All electrons are taken to have one mean free path λ, which isn't calculated. Correlations that make electrons heavier are left out."], "values": {"plasma_frequency_eV": 4.71, "rms_fermi_velocity_1e5_m_per_s": 5.9, "resistivity_times_mean_free_path_1e-16_ohm_m2": 14.3, "lowest_plasma_frequency_eV": 4.51, "highest_plasma_frequency_eV": 5.07, "resistivity_times_mean_free_path_along_best_axis_1e-16_ohm_m2": 12.4, "resistivity_times_mean_free_path_along_worst_axis_1e-16_ohm_m2": 15.5}, "structure": {"cell": {"a": 4.398, "c": 13.67}, "sites": [["Rh", "2a", 0, 0, 0], ["Rh", "4e", 0, 0, 0.2459], ["Cu", "2b", 0, 0, 0.5], ["In", "8g", 0, 0.5, 0.1258]], "relaxed_in": "r²SCAN", "starting_structure": "a calculated one from the Alexandria database"}, "ground_state": {"method": "r²SCAN", "program": "dft", "energy_above_hull_meV_per_atom": 77, "magnetic_order": "none"}, "notes_on_the_results": {"notes": ["The plasma frequency is 4.51 eV in the ab plane and 5.07 along c, with a root mean square of 4.71. On their own k-mesh, these sums have 0.40 states per eV and atom at the Fermi level.", "The resistivity times λ is 15.5 × 10⁻¹⁶ Ω m² in the ab plane and 12.4 along c, with a harmonic mean of 14.3."]}, "run_times": {"this_property": ["r²SCAN single point with band energies, 2 runs (8 atoms, 400 k-points): 13 s (bands at 65 k-points) and 18 s (bands at 161 k-points) on 4 vCPUs (AMD EPYC).", "r²SCAN single point with band energies, 3 runs (8 atoms, 400 k-points): from 12 s (bands at 320 k-points) to 13 s (bands at 387 k-points) on 16 vCPUs (AMD EPYC), summing to 37 s.", "BoltzTraP2, band interpolation and Boltzmann transport, 3 runs (8 atoms, 6 bands): from 14 s (65 irreducible k-points) to 20 s (161 irreducible k-points) on 4 vCPUs (AMD EPYC), summing to 50 s.", "Together these used 15 vCPU-minutes."]}}